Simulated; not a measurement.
{"formula": "Au2BiP2", "space_group": "Cmcm", "property": "electric field gradients and quadrupole couplings", "method": {"name": "r²SCAN", "program": "dft", "known_error": "These runs use's own PAW data, which differ from the ground state's."}, "notes": ["Spin–orbit coupling is left out, which can move the gradients at and beside Au and Bi. In our tests it moved some heavy elements' by next to nothing, and Bi's in Bi₂Se₃ by over half."], "caution": "Some of these results are doubtful; see the notes after them.", "structure": {"cell": {"a": 3.277, "b": 11.455, "c": 11.265}, "sites": [["Au", "4a", 0, 0, 0], ["Au", "4c", 0, 0.2281, 0.25], ["Bi", "4c", 0, 0.4813, 0.25], ["P", "8f", 0, 0.202, 0.0437]], "relaxed_in": "r²SCAN", "starting_structure": "a guess, made by putting other elements into another crystal's structure, and relaxing or resizing it with learned potentials"}, "values": {"sites": {"Au1": {"Vzz_1e21_V_per_m2": -40.3, "asymmetry": 0.04, "isotope": "197Au", "quadrupole_coupling_size_MHz": 533, "highest_NQR_line_MHz": 267}, "Au2": {"Vzz_1e21_V_per_m2": -43.9, "asymmetry": 0.18, "isotope": "197Au", "quadrupole_coupling_size_MHz": 581, "highest_NQR_line_MHz": 292}, "Bi": {"Vzz_1e21_V_per_m2": 13.4, "asymmetry": 0.88, "Vzz_axis": "along c", "isotope": "209Bi", "quadrupole_coupling_size_MHz": 137, "highest_NQR_line_MHz": 21.3}, "P": {"Vzz_1e21_V_per_m2": -5.87, "asymmetry": 0.53}}}, "ground_state": {"method": "r²SCAN", "program": "dft", "energy_above_hull_meV_per_atom": 0, "magnetic_order": "none"}, "notes_on_the_results": {"notes": ["The gradients are for atoms at rest. Vzz is the tensor's principal value of largest size. A coupling is the size of eQVzz/h, for the isotope's tabulated quadrupole moment Q (Stone, IAEA, INDC(NDS)-0833, 2021, and for Bi arXiv:2503.19488). A site's number counts its element's sites in the structure's order.", "At Bi, a coarser mesh of k-points changes the gradient by 9%.", "By Löwdin's projections in the DFT code, Bi's p orbital along the axis of Vzz holds 1.10 electrons, and the two across it 1.07 each on average. These counts move charge from anions to cations, so they compare only between sites with like neighbours, and to about 0.03 electron. In our tests an imbalance of under 0.2 electron followed the gradient poorly.", "The gradient at Au1 and Au2 is less sure than the known error says. Those of linear gold(I) were 11 to 38% too small, and those of square-planar gold(III) up to 1.9 mm/s off, most of all where the measured one is near zero.", "At Au1, Au2 and P, a coarser mesh of k-points may change the gradient by up to a quarter, or by 0.04 × 10²¹ V/m² where it is small.", "Where the asymmetry is near 1, Vzz's sign and axis say little."]}, "run_times": {"this_property": ["r²SCAN single point with electric field gradients (10 atoms, 1,944 k-points): 2.0 min on 4 vCPUs (Intel Xeon).", "r²SCAN single point with electric field gradients on a coarser k-mesh as a check (10 atoms, 882 k-points): 82 s on 4 vCPUs (Intel Xeon).", "r²SCAN single point (10 atoms, 450 k-points): 61 s on 4 vCPUs (Intel Xeon).", "Together these used 18 vCPU-minutes."]}}